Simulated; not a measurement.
{"formula": "ScGeSbO6", "space_group": "P4_2nm", "property": "point defect", "of": {"defect": "interstitial H"}, "method": {"name": "HSE06 supercell at one k-point, with the atoms held where r²SCAN left them after a search in PBEsol, and corrected for its size", "program": "VASP 6.6.1, with our DFT code for the band gap and the permittivities, and pydefect 0.10.1 for the correction"}, "notes": ["Charges from +1 to −1 were calculated, in a supercell of 90 atoms whose images lie 10.3 Å apart. There, at one mean-value k-point, away from Γ, VASP relaxed eleven defect structures with PBEsol, and then, with r²SCAN, the best at each charge that the defect held. A relaxation stops, often at its first step in the second functional, once it is predicted to gain under 4 meV more in the first or 8 meV in the second, and that gain is counted. One that runs out of steps may have up to 50 meV left. The size correction (after Kumagai and Oba) uses a static permittivity of 12.4 to 14.9 by axis.", "VASP then ran HSE06 on four of the defect's structures and on the perfect cell, with the atoms held. Those are the states that were stable in r²SCAN or might become so, and the hybrid hasn't tested any other charge. The valence-band top is the perfect cell's highest level, moved by r²SCAN's step from its k-point to the true top, and the gap of 3.8 eV is HSE06's by our DFT code. These values leave out spin–orbit coupling, which hardly changes the ground state's gap.", "Only its likeliest places were calculated, so a lower one may have been missed. Only the nearest neighbours are listed, so longer bonds may be left out.", "The remaining notes are on the crystal's structure and ground state.", "The gap in r²SCAN is typically 20 to 30% too narrow, by our tests."], "caution": "Some of these results are doubtful; see the notes after them.", "structure": {"cell": {"a": 4.631, "c": 9.16}, "sites": [["Sc", "2a", 0, 0, 0], ["Ge", "2a", 0, 0, 0.332], ["Sb", "2a", 0, 0, 0.6668], ["O", "4c", 0.184, 0.184, 0.4934], ["O", "4c", 0.1955, 0.1955, 0.1784], ["O", "4c", 0.2069, 0.2069, 0.8257]], "relaxed_in": "r²SCAN", "starting_structure": "a calculated one from the Alexandria database"}, "values": {"host_band_gap_eV": 3.79, "stable_charges": null, "transition_levels": [{"charges": "+1/-1", "above_valence_band_eV": null, "below_conduction_band_eV": null}]}, "ground_state": {"method": "r²SCAN", "program": "our DFT code", "energy_above_hull_meV_per_atom": 48, "magnetic_order": "none"}, "notes_on_the_results": {"notes": ["As the Fermi level rises through the gap, the defect's charge seems to go from +1 to −1. (+1/−1) isn't settled: at a charge of 0, the study in r²SCAN, with self-interaction taken out, traps its electron, and the hybrid binds it less than that study does, and by under 0.6 eV if at all, on a structure from that study. Whatever that state's energy, the charges +1 and −1 cross 3.58 eV above the valence-band top and 0.21 eV below the conduction-band bottom, so the donor level is at least that deep. The charge of −1 may not be stable at all, since the state at a charge of 0 may lie lower.", "Counting from the valence-band top, the study from r²SCAN's energies, in the same gap, has (+1/0) at 3.33 eV. That study's energy at a charge of 0 isn't plain r²SCAN's, whose self-interaction tends to spread a carrier. The trapped electron's energy is taken from its orbital, as calculated in the same structure without that carrier. Not all of that study's levels are settled.", "At a charge of +1, it has 1 O at 1.00 Å. At a charge of −1, it has 1 O at 0.99 Å.", "With self-interaction taken out, the study in r²SCAN traps an electron 0.46 eV from the conduction-band bottom, at a charge of 0. Methods can differ by half an eV or more on such a carrier, even on one structure.", "These further numbers aren't settled. A state at a charge of 0 isn't counted, since a carrier is bound less than in r²SCAN with its self-interaction taken out. If it is counted, then by HSE06's own states, at +1, 0 and −1, (+1/0) lies 0.01 eV inside the conduction band.", "No starting structure put a second electron into the first one's distortion, so a state with two may lie lower than any here, which would deepen its level or add one.", "HSE06 often makes so wide a gap too narrow, by a few tenths of an eV or, in the widest, by over 2 eV, so levels may lie further from one edge or both than is given, and one just inside the true gap may be missed.", "The remaining notes are on the crystal's structure and ground state.", "The crystal lies 48 meV per atom above another structure of this formula, one from our own calculations in space group P321."], "on_the_method": {"known_error": "This sort of defect wasn't checked systematically, but donors' levels deeper than 0.1 eV were 0.3 eV from measured ones on average, and anion vacancies' 0.5 eV."}}, "run_times": {"this_property": ["Our DFT code, r²SCAN single point (18 atoms, 75 k-points): 6 s on 4 vCPUs (AMD EPYC).", "Our DFT code, HSE06 single point (18 atoms, 75 k-points): 30 s on 16 vCPUs (AMD EPYC).", "Our DFT code, r²SCAN single point with band energies (18 atoms, 128 k-points, bands at 4 k-points): 9 s on 4 vCPUs (AMD EPYC).", "Our DFT code, r²SCAN DFPT Γ-point phonons, permittivity and Born charges with their ground state (18 atoms, 64 k-points, further k-points of its own for the field's response): 41 s on 16 vCPUs (AMD EPYC).", "pydefect, finite-size charge corrections, 19 runs: 2 to 3 s each on 4 vCPUs, summing to 42 s.", "Its runs, timed or not, include those on the perfect crystal, and the semilocal search for the defect's structures."]}}